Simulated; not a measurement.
{"material": "amorphous SiO₂/largely crystalline HfO₂ with an oxide layer of Sr, at 10.9×10¹⁴ cations/cm²", "family": "thinner and thicker dipole layers between amorphous silica and largely crystalline hafnia", "design": {"dopant": "Sr", "codopant": null, "share": 50, "cations": 12}, "added_cations_1e14_per_cm2": {"Sr": 10.88}, "method": "Learned potentials made this structure. NEP89 quenched the two films, and PET-MAD relaxed them, and then, with every mass set to 25 u, melted the middle of the stack at 5000 K, held it at 3200 K for 4.5 ps, cooled it to 1400 K in 9 ps and then to 100 K, and relaxed it. r²SCAN at 500 eV (PAW, Γ point, dipole correction) then relaxed it for up to 12 steps, towards 0.12 eV/Å. Atoms tagged 0 stayed where the potentials put them, and those tagged 2 moved as one body. The undoped stacks' and crystalline oxides' values were calculated beforehand in the DFT code, with the same PAW files. A threshold shift is the vacuum step of a blank, which is the same stack with a layer of HfO₂, less this stack's. The blank's layer has as many cations as this one. What HSE06 adds to the blank is taken from a blank with eight. No cell was tested for whether bonds still join the silica to the hafnia.", "check_against_measurements": "At this dose the method failed its check. With La, Al and Y, mean shifts from the blank were 0.37 V off, where predicting no shift gives 0.29, though the three came out in the measured order. From the stack with no layer, which wasn't the check's zero, they were 0.20 V off. The measured values were interpolated or scaled from other doses, and the other elements and quantities are unchecked at this one. Measured with Sr alone, in other stacks: the most negative of five caps of unknown dose (Kirsch et al., Applied Physics Letters, 2008), whose shifts were 0.25 to 0.6 V in size (Sivasubramani et al., VLSI Symposium 2007).", "limits": "There is no silicon channel, gate metal or fixed charge, and the layer was put at the interface by hand. The potentials have no explicit long-range electrostatics. PET-MAD's energies favour large dipoles more than r²SCAN's do, so it probably exaggerates differences between layers. The slab's free faces can set its gap. The melt's height is fixed by an assumed volume for each oxide, which the added thickness mostly repeats.", "note": "This is one small glass. Its step scatters from glass to glass by 0.6 to 1.2 V, depending on the layer, so only the mean of many is a prediction. A state's shares are as the DFT code divides it among the atoms, and another division would give other shares.", "zero_of_the_shifts": "The blank only adds HfO₂ to HfO₂, which should shift nothing, yet its vacuum step lies 0.41 ± 0.05 V from that of the stack with no layer, for an unknown cause. So the zero of these shifts is unsure by about that much, and those from the blank were mostly more negative than the measured ones.", "threshold_shift_of_all_cells_V": {"mean": -1.608, "standard_error": 0.092, "cells": 128, "mean_from_the_stack_with_no_layer": -1.198}, "r2SCAN": {"vacuum_step_hafnia_less_silica_eV": -0.75, "slab_gap_eV": 3.007, "highest_filled_state_shares": {"O": 0.91, "Si": 0.0, "Hf": 0.0, "Sr": 0.09}, "lowest_empty_state_shares": {"O": 0.39, "Si": 0.0, "Hf": 0.61, "Sr": 0.0}, "threshold_shift_V": -1.005, "largest_force_left_eV_per_angstrom": 0.092, "dopants": {"Sr": {"effective_coordination_number": 5.4, "oxygen_bond_angstrom": 2.517, "share_of_its_oxygens_on_Si": 0.67, "share_of_its_oxygens_on_Hf": 0.33}}, "Si_O_Si_bridges": 40, "oxygens_on_one_Si": 16, "O_O_bonds": 0}, "structure_from_the_learned_potentials": {"cell_angstrom": [10.5, 10.5, 30.0], "elements": "O O O O O O O O O Si O O Si Si O Si Si Si O O O O O O O Si O O O O O Si O O O O O O O O O O Si Si Si O Si O O O Si O O O Si Si O O Si Si Si O Si O Si Si O O Si O Si Si O Hf O O Hf Hf Hf O O Hf Hf O O O O Hf O O O O Hf Hf Hf Hf Hf O O O O Hf Hf O O O Hf O Hf O O O Hf Hf O O Hf O O Hf O Hf O O O Hf Hf O O O O O O Hf O O O O O O O O O O Sr O Sr O O Sr Sr Sr Sr O Sr Sr O O Sr O O Sr O O Sr Sr O O", "tags": "011011101101010001010010001001110010000111001101111111010001000001001111211122121221111211221111112221122222122211212222221212211111221222121111111111111111111111111111", "positions_angstrom": [[2.528, 2.356, 7.632], [2.782, 8.299, 10.781], [1.034, 9.679, 9.51], [9.384, 2.866, 5.36], [4.399, 2.165, 10.056], [4.778, 3.471, 13.929], [7.098, 6.66, 14.4], [5.701, 1.542, 8.018], [3.016, 2.815, 12.092], [2.297, 8.71, 9.264], [9.777, 0.232, 5.629], [0.367, 6.136, 11.679], [1.121, 2.605, 8.406], [1.632, 4.271, 16.366], [4.651, 5.591, 5.09], [5.046, 5.304, 8.244], [5.757, 1.38, 6.405], [9.889, 9.532, 9.628], [10.267, 6.33, 7.445], [9.264, 2.728, 11.599], [6.161, 8.542, 7.747], [0.676, 4.146, 8.25], [7.166, 2.301, 14.722], [8.3, 8.687, 6.078], [2.06, 7.514, 8.23], [2.782, 2.344, 6.014], [3.266, 0.322, 11.277], [6.246, 7.569, 5.304], [6.214, 5.723, 7.212], [9.173, 0.237, 10.447], [9.527, 8.083, 10.273], [9.556, 6.536, 10.911], [2.756, 3.814, 5.326], [6.211, 10.37, 5.93], [7.078, 2.046, 10.242], [10.495, 1.789, 7.565], [9.468, 9.701, 8.084], [2.093, 6.323, 5.921], [4.251, 1.66, 5.792], [3.694, 9.256, 8.563], [1.614, 2.15, 9.928], [6.813, 10.188, 14.652], [6.706, 8.83, 6.25], [8.045, 3.649, 5.946], [3.932, 9.315, 11.37], [5.302, 8.932, 10.427], [3.29, 5.213, 5.908], [9.308, 0.736, 14.807], [1.766, 5.677, 15.607], [4.826, 6.718, 9.101], [3.007, 1.88, 10.767], [5.713, 4.065, 9.032], [7.596, 0.953, 12.525], [8.299, 6.453, 12.048], [1.117, 7.121, 6.959], [8.386, 1.484, 11.169], [1.428, 1.684, 5.365], [7.371, 4.934, 5.118], [9.78, 4.975, 8.211], [3.974, 4.198, 12.728], [6.162, 5.963, 5.607], [6.855, 2.518, 5.969], [9.676, 9.382, 6.513], [8.59, 4.231, 7.386], [10.389, 1.69, 5.933], [5.036, 8.349, 8.887], [3.717, 4.89, 7.439], [0.492, 8.458, 6.268], [7.809, 0.89, 14.224], [9.22, 5.488, 9.657], [5.794, 2.47, 9.334], [8.608, 6.382, 13.803], [3.534, 9.037, 24.91], [3.476, 4.068, 19.292], [3.853, 8.383, 17.922], [5.257, 5.499, 19.116], [1.785, 2.636, 24.48], [1.785, 7.885, 24.478], [0.019, 4.264, 19.425], [7.036, 6.596, 24.846], [3.582, 2.706, 20.887], [3.534, 5.221, 23.379], [5.285, 7.884, 24.478], [1.919, 5.598, 19.222], [6.985, 4.263, 17.249], [1.137, 3.052, 15.398], [1.888, 0.354, 19.153], [0.038, 10.471, 23.379], [8.683, 5.549, 19.213], [8.723, 0.371, 19.123], [0.032, 3.787, 24.903], [5.283, 9.351, 23.09], [1.774, 1.66, 20.781], [5.287, 1.522, 20.699], [5.258, 6.583, 20.804], [0.036, 9.761, 19.24], [7.044, 4.093, 19.218], [6.993, 5.407, 21.232], [0.036, 6.597, 24.846], [3.536, 1.347, 24.852], [1.785, 4.1, 23.088], [7.197, 9.488, 19.35], [3.428, 9.462, 19.485], [8.787, 9.355, 23.086], [1.787, 1.374, 22.898], [8.788, 6.626, 22.892], [8.785, 2.634, 24.473], [0.036, 9.038, 24.904], [8.78, 1.668, 20.738], [7.032, 3.785, 24.899], [5.281, 1.372, 22.892], [7.036, 1.345, 24.843], [8.601, 6.741, 20.761], [1.952, 6.75, 20.796], [5.285, 6.623, 22.895], [9.135, 8.416, 19.87], [5.283, 2.635, 24.473], [8.784, 4.104, 23.085], [8.79, 1.375, 22.89], [0.034, 5.22, 23.378], [1.787, 6.622, 22.895], [7.035, 10.469, 23.377], [0.051, 0.279, 21.171], [3.535, 3.788, 24.906], [1.463, 8.346, 19.709], [7.034, 5.22, 23.378], [3.535, 10.47, 23.384], [0.031, 5.78, 21.119], [5.226, 2.867, 18.983], [3.887, 0.917, 15.557], [3.539, 5.375, 21.224], [3.511, 0.216, 21.259], [1.788, 9.349, 23.086], [8.786, 7.887, 24.474], [7.085, 0.198, 21.233], [3.534, 6.595, 24.85], [0.035, 1.346, 24.85], [5.282, 4.102, 23.084], [3.737, 7.924, 20.796], [7.035, 9.036, 24.903], [7.001, 2.697, 20.813], [1.699, 3.047, 19.292], [8.862, 3.029, 19.068], [6.758, 7.87, 20.496], [1.659, 7.463, 17.152], [3.076, 4.009, 17.228], [5.078, 2.811, 16.305], [2.822, 5.237, 13.008], [9.686, 7.463, 14.25], [6.104, 6.468, 16.923], [5.848, 7.042, 12.234], [1.477, 0.52, 15.804], [4.848, 1.065, 13.458], [4.379, 9.009, 12.852], [7.184, 3.804, 12.779], [0.647, 3.941, 12.888], [9.037, 4.834, 14.056], [2.3, 8.81, 15.298], [8.708, 9.025, 15.813], [0.088, 9.448, 17.333], [10.477, 2.849, 21.031], [1.647, 7.238, 13.628], [0.329, 4.416, 17.43], [5.151, 4.789, 11.781], [4.607, 9.283, 15.768], [9.038, 3.294, 16.097], [5.302, 10.461, 19.309], [7.024, 8.618, 17.597]]}, "structure_after_r2SCAN": {"cell_angstrom": [10.5, 10.5, 30.0], "elements": "O O O O O O O O O Si O O Si Si O Si Si Si O O O O O O O Si O O O O O Si O O O O O O O O O O Si Si Si O Si O O O Si O O O Si Si O O Si Si Si O Si O Si Si O O Si O Si Si O Hf O O Hf Hf Hf O O Hf Hf O O O O Hf O O O O Hf Hf Hf Hf Hf O O O O Hf Hf O O O Hf O Hf O O O Hf Hf O O Hf O O Hf O Hf O O O Hf Hf O O O O O O Hf O O O O O O O O O O Sr O Sr O O Sr Sr Sr Sr O Sr Sr O O Sr O O Sr O O Sr Sr O O", "tags": "011011101101010001010010001001110010000111001101111111010001000001001111211122121221111211221111112221122222122211212222221212211111221222121111111111111111111111111111", "positions_angstrom": [[2.528, 2.356, 7.632], [2.788, 8.28, 10.755], [1.035, 9.666, 9.506], [9.384, 2.866, 5.36], [4.437, 2.105, 10.082], [4.728, 3.513, 13.838], [7.041, 6.608, 14.275], [5.701, 1.542, 8.018], [2.995, 2.85, 12.023], [2.3, 8.71, 9.25], [9.777, 0.232, 5.629], [0.328, 6.092, 11.568], [1.121, 2.605, 8.406], [1.469, 4.149, 16.107], [4.651, 5.591, 5.09], [5.046, 5.304, 8.244], [5.757, 1.38, 6.405], [9.893, 9.513, 9.618], [10.267, 6.33, 7.445], [9.313, 2.711, 11.539], [6.161, 8.542, 7.747], [0.676, 4.146, 8.25], [7.01, 2.182, 14.579], [8.3, 8.687, 6.078], [2.06, 7.514, 8.23], [2.782, 2.344, 6.014], [3.218, 0.307, 11.263], [6.246, 7.569, 5.304], [6.214, 5.723, 7.212], [9.206, 0.227, 10.42], [9.505, 8.068, 10.241], [9.499, 6.514, 10.854], [2.756, 3.814, 5.326], [6.211, 10.37, 5.93], [7.135, 2.083, 10.163], [10.495, 1.789, 7.565], [9.468, 9.701, 8.084], [2.093, 6.323, 5.921], [4.251, 1.66, 5.792], [3.686, 9.262, 8.536], [1.613, 2.124, 9.905], [6.703, 10.08, 14.427], [6.706, 8.83, 6.25], [8.045, 3.649, 5.946], [3.92, 9.313, 11.35], [5.288, 8.952, 10.4], [3.29, 5.213, 5.908], [9.181, 0.654, 14.69], [1.536, 5.493, 15.227], [4.823, 6.724, 9.094], [3.006, 1.868, 10.738], [5.696, 4.049, 8.998], [7.568, 0.941, 12.392], [8.234, 6.405, 11.952], [1.117, 7.121, 6.959], [8.418, 1.488, 11.097], [1.428, 1.684, 5.365], [7.371, 4.934, 5.118], [9.78, 4.975, 8.211], [3.993, 4.212, 12.586], [6.162, 5.963, 5.607], [6.855, 2.518, 5.969], [9.676, 9.382, 6.513], [8.59, 4.231, 7.386], [10.389, 1.69, 5.933], [5.026, 8.355, 8.874], [3.717, 4.89, 7.439], [0.492, 8.458, 6.268], [7.701, 0.798, 14.078], [9.148, 5.478, 9.611], [5.804, 2.469, 9.327], [8.55, 6.305, 13.685], [3.348, 8.898, 24.587], [3.293, 3.962, 19.037], [3.682, 8.217, 17.649], [5.074, 5.375, 18.812], [1.6, 2.497, 24.156], [1.6, 7.746, 24.154], [-0.152, 4.147, 19.155], [6.851, 6.457, 24.523], [3.396, 2.572, 20.599], [3.349, 5.082, 23.056], [5.1, 7.745, 24.155], [1.748, 5.488, 18.926], [6.838, 4.137, 17.002], [1.007, 2.88, 15.198], [1.71, 0.23, 18.816], [-0.147, 10.332, 23.056], [8.497, 5.433, 18.906], [8.549, 0.243, 18.789], [-0.153, 3.648, 24.58], [5.098, 9.212, 22.767], [1.597, 1.516, 20.462], [5.102, 1.387, 20.386], [5.075, 6.465, 20.49], [-0.139, 9.621, 18.926], [6.869, 3.971, 18.965], [6.808, 5.268, 20.907], [-0.15, 6.458, 24.523], [3.351, 1.208, 24.529], [1.6, 3.961, 22.765], [7.023, 9.364, 19.061], [3.242, 9.326, 19.171], [8.602, 9.216, 22.763], [1.602, 1.235, 22.575], [8.603, 6.487, 22.568], [8.6, 2.495, 24.149], [-0.15, 8.899, 24.58], [8.61, 1.53, 20.418], [6.847, 3.646, 24.576], [5.096, 1.233, 22.569], [6.851, 1.206, 24.52], [8.416, 6.618, 20.448], [1.776, 6.635, 20.486], [5.1, 6.484, 22.571], [8.954, 8.291, 19.568], [5.098, 2.496, 24.15], [8.599, 3.964, 22.761], [8.605, 1.236, 22.567], [-0.151, 5.081, 23.054], [1.602, 6.483, 22.571], [6.85, 10.33, 23.054], [-0.13, 0.142, 20.848], [3.35, 3.649, 24.582], [1.282, 8.223, 19.409], [6.849, 5.081, 23.054], [3.35, 10.331, 23.06], [-0.15, 5.649, 20.802], [5.046, 2.75, 18.719], [3.772, 0.832, 15.354], [3.361, 5.242, 20.904], [3.32, 0.08, 20.937], [1.602, 9.21, 22.763], [8.601, 7.748, 24.151], [6.911, 0.057, 20.913], [3.349, 6.456, 24.526], [-0.15, 1.207, 24.526], [5.097, 3.962, 22.76], [3.558, 7.793, 20.483], [6.85, 8.897, 24.58], [6.832, 2.552, 20.517], [1.523, 2.929, 19.0], [8.697, 2.907, 18.766], [6.583, 7.734, 20.184], [1.495, 7.304, 16.825], [2.904, 3.953, 16.963], [4.928, 2.72, 16.153], [2.938, 5.366, 12.782], [9.641, 7.382, 14.102], [5.97, 6.331, 16.648], [5.754, 6.967, 12.158], [1.363, 0.39, 15.593], [4.805, 1.085, 13.344], [4.357, 8.975, 12.818], [7.169, 3.725, 12.676], [0.666, 3.98, 12.893], [8.95, 4.756, 13.947], [2.214, 8.716, 15.073], [8.55, 8.898, 15.602], [-0.054, 9.28, 17.038], [10.299, 2.718, 20.734], [1.591, 7.26, 13.361], [0.172, 4.342, 17.163], [5.203, 4.682, 11.615], [4.508, 9.187, 15.541], [8.892, 3.117, 15.954], [5.12, 10.326, 19.004], [6.827, 8.506, 17.316]]}, "run_times": ["melt and quench of 2 cells with the learned potential PET-MAD, 64 runs (168 atoms): 3,206 to 5,577 s each on 4 vCPUs (AMD EPYC, Intel Xeon).", "r²SCAN relaxation, 128 runs (168 atoms): 98 to 1,326 s each on 16 vCPUs (AMD EPYC, Intel Xeon).", "HSE06 single point, 4 runs (168 atoms): 426 to 1,154 s each on 16 vCPUs (AMD EPYC, Intel Xeon)."]}